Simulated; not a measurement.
{"formula": "PbSe", "space_group": "Fm-3m", "property": "the optical frequencies, with the atoms that move in each", "method": {"name": "lattice dynamics at Γ, starting from the crystal as relaxed in r²SCANh", "program": "our DFT code", "run_in": "r²SCANh", "as_run": ["Our DFT code calculated the vibrations at Γ by perturbation theory in r²SCANh, for the relaxed crystal."], "in_general": "The harmonic frequencies at the zone centre of the primitive cell are calculated in the ground state's own method and magnetic order, for a metal or an insulator. They leave out the longitudinal shift, anharmonicity and the rest of the zone, so they can't show that a crystal is stable. Against 15 or more crystals' measurements, r²SCAN's and HSE06's highest frequency was typically 2 or 3% off, more if soft. Our DFT code gives the force constants, or VASP the forces on displaced atoms, from which our own scripts take them. The scripts impose the crystal's symmetry and the acoustic sum rule, and find the modes."}, "notes": ["Our DFT code calculated the vibrations at Γ by perturbation theory in r²SCANh, for the relaxed crystal."], "structure": {"cell": {"a": 6.167}, "sites": [["Pb", "4a", 0, 0, 0], ["Se", "4b", 0.5, 0.5, 0.5]], "relaxed_in": "r²SCANh", "starting_structure": "a measured one from the Crystallography Open Database"}, "values": {"lowest_optical_vibration_at_Γ_in_cm⁻¹": 22, "highest_vibration_at_Γ_without_the_longitudinal_shift_in_cm⁻¹": 22}, "notes_on_the_results": {"notes": ["Optical vibrations at Γ in cm⁻¹: 22 (×3). Its kinetic energy is 72% Se and 28% Pb. In a polar crystal these are the transverse frequencies.", "Each element's frequency in cm⁻¹, if one of its atoms moved in every primitive cell, all in step, with the other atoms held, as a root mean square over sites and directions: Pb 11 and Se 19. The root mean square of all the frequencies at Γ, with the three acoustic ones as zero, is 15 cm⁻¹."]}, "run_times": {"this_calculation": ["Our DFT code, r²SCANh DFPT Γ-point phonons with their ground state (2 atoms, 9×9×9 k-mesh): 42 s on 32 vCPUs (AMD EPYC)."]}}